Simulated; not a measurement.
{"material": "amorphous C₅₁H₄₉ at 1.513 g/cm³", "family": "covalent amorphous films", "design": {"base": "C", "second": "H", "second_percent": 49, "third": null, "third_percent": 0, "fourth": null, "fourth_percent": 0, "packing": 67}, "nominal_atomic_percent": {"C": 51.0, "H": 49.0}, "method": "One cell of this glass, which learned potentials quenched from the melt and DFT then relaxed. One cell's values scatter about the glass's. Springs hindered gas molecules from forming while it was hot, and where there is Si they also hinder any O from bonding to C or H. The density is an input. So fast a quench leaves far more dangling bonds than a real film has, and the composition may really crystallise or unmix. VASP then calculated the cells in r²SCAN+rVV10 at one k-point, without spin. A cell counts as relaxed if no force is over 0.15 eV/Å. A learned potential proposes how the ions follow a strain or a field, and directions in which it slides are pinned. That can leave one cell's modulus a fifth too high. The moduli are Voigt's averages, an upper bound. Neighbours are counted within 0.4 Å of the sum of their covalent radii but not across four-membered rings, and their means are over the atoms other than hydrogen. The mean bond length averages each kind of bond's median, and leaves out bonds to hydrogen. The formation energy is from the elements' crystals and molecules, whose runs had their own cutoff and k-meshes, with no correction. The electrons' responses are plain r²SCAN's. The spectrum is of independent electrons on a finer mesh, with the empty bands raised by HSE06's shift. The index is at 633 nm, from ε∞ in a finite field, with that spectrum's dispersion. A defect's absorption can pull a cell's index below √ε∞.", "check_against_measurements": {"summary": "Against measurements on deposited films, at their measured densities, this method's mean error, and its root-mean-square error in a change, were: Young's modulus 15% high and 31% (9 cases, and 4 with no value); index 31% high and 76% (10 cases, and 7 with no value); dielectric constant κ 4% low and 23% (13 cases, and 1 with no value). Over amorphous materials of all sorts, they were 1% high and 2% for 50 bond lengths, and 1% high and 13% for 53 coordination numbers. The index did no better than predicting no change. No formation energy or thermal conductivity was compared.", "properties": {"Young's modulus": {"bar": "missed, with an error in a change of 31%, against a bar of 22% and 143% for predicting no change", "least_change_taken_as_resolved": "37%"}, "dielectric constant κ": {"bar": "missed, with an error in a change of 23%, against a bar of 15% and 40% for predicting no change", "least_change_taken_as_resolved": "27%"}, "mean bond length": {"bar": "missed, with an error in a change of 2.7% among films, against a bar of 2% and 22% for predicting no change", "least_change_taken_as_resolved": "4%"}, "mean coordination number": {"bar": "missed, with an error in a change of 13% (15% among films), against a bar of 10% and 69% for predicting no change", "least_change_taken_as_resolved": "17%"}}, "failed": {"refractive index": "an error in a change of 76%, against a bar of 3.5% and 18% for predicting no change"}}, "atoms_in_the_cell": {"C": 77, "H": 74}, "density_g_per_cm3": 1.513, "youngs_modulus_gpa": 61.844, "mean_coordination": 3.299, "mean_bond_length_angstrom": 1.432, "formation_energy_ev_per_atom": 0.07, "pressure_gpa": 4.694, "bulk_modulus_gpa": 61.201, "shear_modulus_gpa": 23.222, "failures": [], "structure_from_the_learned_potential": {"cubic_cell_side_angstrom": 10.313, "positions_angstrom": {"C": [[1.01, 4.551, 7.755], [3.332, 2.414, 6.144], [3.165, 0.417, 4.69], [9.247, 2.145, 4.142], [3.573, 8.555, 5.638], [3.773, 0.747, 2.33], [4.739, 2.876, 1.639], [4.457, 7.183, 9.758], [6.153, 0.991, 5.72], [1.251, 5.087, 1.905], [1.008, 8.732, 9.767], [9.348, 1.603, 9.487], [4.391, 8.568, 9.918], [4.763, 6.005, 5.567], [4.502, 6.358, 0.543], [0.622, 1.589, 1.73], [0.465, 8.456, 6.948], [9.102, 0.659, 4.506], [4.591, 5.985, 3.034], [8.777, 2.203, 2.767], [9.898, 4.702, 7.586], [8.375, 3.108, 4.934], [5.179, 4.318, 8.151], [9.486, 1.937, 1.633], [3.991, 2.146, 2.583], [3.856, 3.621, 8.07], [5.744, 4.959, 2.867], [7.627, 4.36, 8.412], [9.571, 6.657, 5.97], [6.571, 8.653, 3.724], [0.951, 7.664, 4.615], [1.528, 4.236, 8.967], [2.401, 10.15, 7.074], [4.064, 8.227, 1.993], [3.085, 9.841, 5.786], [3.978, 8.045, 4.411], [1.065, 6.469, 2.429], [3.481, 10.196, 3.411], [1.019, 7.54, 1.633], [4.883, 6.846, 4.309], [8.774, 1.991, 0.431], [7.39, 8.867, 7.781], [0.823, 6.58, 3.831], [10.08, 0.428, 9.187], [7.968, 7.84, 1.087], [6.952, 3.662, 1.168], [2.865, 3.793, 9.201], [1.189, 7.464, 0.166], [7.508, 5.783, 8.797], [3.583, 2.653, 3.818], [7.34, 2.398, 0.448], [6.402, 3.698, 8.104], [4.476, 2.47, 0.246], [3.146, 3.126, 0.025], [0.403, 7.571, 5.942], [7.343, 6.68, 4.855], [4.438, 1.008, 0.009], [0.912, 9.875, 6.878], [7.53, 9.296, 1.002], [8.538, 7.217, 5.162], [4.112, 9.089, 0.884], [5.769, 3.862, 1.835], [4.72, 9.437, 8.874], [6.296, 7.449, 4.24], [1.909, 4.487, 6.528], [0.098, 9.69, 10.066], [3.067, 3.561, 6.772], [3.14, 1.845, 4.835], [10.28, 0.428, 7.701], [9.267, 5.54, 6.676], [4.813, 0.468, 9.097], [8.932, 3.818, 8.24], [9.383, 2.477, 8.372], [0.05, 1.906, 7.41], [4.068, 0.179, 1.065], [4.386, 6.87, 1.838], [3.763, 8.803, 3.272]], "H": [[10.204, 8.187, 7.822], [6.79, 1.571, 0.927], [0.843, 8.512, 2.076], [8.741, 8.226, 4.838], [7.719, 4.425, 1.249], [6.503, 9.42, 1.325], [5.847, 9.333, 3.323], [8.236, 5.254, 6.531], [8.443, 2.986, 6.009], [2.813, 9.525, 7.852], [5.185, 2.938, 9.895], [4.64, 5.296, 0.407], [2.405, 3.011, 0.794], [3.646, 5.461, 3.228], [5.467, 0.29, 6.186], [7.04, 6.377, 8.008], [8.134, 0.309, 4.177], [6.982, 8.364, 8.65], [7.146, 0.86, 6.133], [2.182, 5.507, 6.25], [6.788, 8.656, 6.899], [10.22, 2.18, 6.372], [7.333, 2.976, 4.651], [5.828, 2.014, 5.877], [8.374, 7.585, 2.065], [2.164, 7.038, 10.23], [7.594, 9.681, 10.3], [4.029, 1.785, 6.675], [1.095, 1.521, 0.759], [6.86, 5.874, 9.67], [5.181, 5.368, 8.365], [8.468, 6.229, 9.03], [0.77, 0.628, 2.224], [6.166, 0.797, 4.651], [0.722, 10.2, 5.853], [9.159, 0.48, 5.574], [10.303, 2.428, 4.227], [0.309, 4.658, 1.547], [6.992, 2.385, 9.737], [7.126, 7.176, 0.904], [7.117, 5.67, 5.152], [8.393, 8.506, 7.602], [8.658, 4.126, 4.677], [7.396, 9.937, 7.976], [0.841, 4.181, 9.802], [7.594, 8.969, 3.665], [4.152, 2.583, 8.189], [1.151, 2.325, 2.332], [1.397, 8.578, 4.252], [5.863, 4.46, 3.831], [1.62, 8.855, 8.897], [5.237, 5.031, 5.503], [1.965, 5.08, 1.087], [1.05, 2.242, 7.695], [6.66, 5.533, 2.728], [1.33, 4.104, 5.684], [4.528, 6.81, 8.75], [5.187, 1.102, 8.307], [4.96, 9.029, 7.906], [9.284, 0.116, 7.357], [9.867, 0.064, 4.005], [6.465, 2.651, 7.826], [7.709, 2.34, 2.692], [9.889, 9.644, 0.697], [8.138, 9.944, 1.632], [2.518, 0.862, 7.403], [1.626, 4.425, 2.686], [5.217, 6.526, 6.41], [3.727, 3.699, 4.04], [0.462, 5.673, 4.303], [3.602, 7.929, 6.519], [3.72, 5.839, 5.787], [8.735, 7.611, 0.351], [0.481, 6.724, 10.063]]}}, "structure_relaxed_by_dft": {"cubic_cell_side_angstrom": 10.313, "positions_angstrom": {"C": [[1.027, 4.583, 7.73], [3.306, 2.404, 6.167], [3.138, 0.406, 4.702], [9.206, 2.152, 4.151], [3.577, 8.542, 5.65], [3.741, 0.746, 2.335], [4.774, 2.854, 1.65], [4.445, 7.178, 9.741], [6.136, 1.022, 5.716], [1.229, 5.064, 1.92], [0.991, 8.691, 9.751], [9.325, 1.57, 9.485], [4.38, 8.565, 9.903], [4.813, 6.007, 5.566], [4.489, 6.347, 0.525], [0.608, 1.592, 1.76], [0.423, 8.465, 6.94], [9.099, 0.671, 4.548], [4.577, 5.976, 3.027], [8.714, 2.143, 2.768], [9.922, 4.699, 7.547], [8.323, 3.121, 4.929], [5.197, 4.353, 8.157], [9.458, 1.894, 1.639], [4.001, 2.128, 2.601], [3.867, 3.637, 8.071], [5.748, 4.968, 2.857], [7.662, 4.375, 8.443], [9.557, 6.645, 5.938], [6.554, 8.675, 3.694], [0.948, 7.671, 4.622], [1.553, 4.298, 8.958], [2.392, 10.115, 7.098], [4.044, 8.217, 1.984], [3.082, 9.824, 5.806], [3.967, 8.036, 4.411], [1.043, 6.449, 2.443], [3.441, 10.187, 3.414], [0.991, 7.521, 1.64], [4.884, 6.845, 4.295], [8.763, 1.956, 0.436], [7.393, 8.909, 7.746], [0.825, 6.576, 3.842], [10.066, 0.403, 9.169], [7.978, 7.831, 1.106], [6.996, 3.651, 1.201], [2.871, 3.812, 9.202], [1.176, 7.434, 0.181], [7.546, 5.821, 8.803], [3.608, 2.64, 3.842], [7.331, 2.37, 0.472], [6.423, 3.729, 8.135], [4.473, 2.465, 0.248], [3.147, 3.135, 0.027], [0.388, 7.572, 5.939], [7.357, 6.672, 4.768], [4.445, 1.0, 0.009], [0.899, 9.879, 6.87], [7.533, 9.286, 0.996], [8.535, 7.219, 5.121], [4.102, 9.085, 0.876], [5.79, 3.854, 1.837], [4.722, 9.433, 8.858], [6.291, 7.46, 4.196], [1.938, 4.529, 6.511], [0.11, 9.677, 10.051], [3.072, 3.573, 6.781], [3.136, 1.837, 4.855], [10.266, 0.436, 7.68], [9.264, 5.514, 6.629], [4.826, 0.462, 9.09], [8.971, 3.827, 8.259], [9.443, 2.501, 8.423], [0.113, 1.926, 7.442], [4.059, 0.175, 1.059], [4.364, 6.859, 1.824], [3.732, 8.79, 3.27]], "H": [[10.153, 8.198, 7.81], [6.745, 1.553, 0.95], [0.807, 8.5, 2.077], [8.718, 8.254, 4.849], [7.763, 4.422, 1.239], [6.499, 9.409, 1.309], [5.813, 9.378, 3.36], [8.231, 5.217, 6.507], [8.41, 3.034, 6.011], [2.78, 9.445, 7.857], [5.188, 2.936, 9.9], [4.649, 5.287, 0.382], [2.411, 3.038, 0.81], [3.637, 5.436, 3.231], [5.472, 0.276, 6.147], [7.12, 6.425, 7.996], [8.136, 0.285, 4.231], [7.02, 8.38, 8.618], [7.137, 0.892, 6.115], [2.247, 5.552, 6.271], [6.779, 8.683, 6.872], [10.267, 2.248, 6.415], [7.276, 2.97, 4.663], [5.79, 2.027, 5.941], [8.36, 7.583, 2.099], [2.151, 6.992, 10.25], [7.606, 9.655, 10.284], [3.984, 1.761, 6.715], [1.1, 1.559, 0.791], [6.876, 5.923, 9.66], [5.196, 5.406, 8.367], [8.511, 6.255, 9.061], [0.78, 0.621, 2.238], [6.144, 0.893, 4.634], [0.727, 10.208, 5.84], [9.166, 0.513, 5.62], [10.257, 2.466, 4.217], [0.291, 4.654, 1.52], [6.98, 2.376, 9.758], [7.144, 7.157, 0.904], [7.155, 5.644, 5.026], [8.407, 8.586, 7.541], [8.595, 4.136, 4.633], [7.362, 9.978, 7.95], [0.867, 4.287, 9.799], [7.577, 8.992, 3.588], [4.168, 2.604, 8.197], [1.111, 2.328, 2.391], [1.379, 8.595, 4.256], [5.881, 4.473, 3.825], [1.57, 8.759, 8.849], [5.296, 5.034, 5.491], [1.974, 5.05, 1.127], [1.136, 2.189, 7.715], [6.659, 5.552, 2.703], [1.366, 4.176, 5.646], [4.53, 6.808, 8.728], [5.214, 1.105, 8.31], [4.966, 9.019, 7.89], [9.271, 0.169, 7.297], [9.879, 0.087, 4.048], [6.473, 2.673, 7.867], [7.634, 2.084, 2.71], [9.927, 9.667, 0.702], [8.136, 9.949, 1.62], [2.535, 0.81, 7.481], [1.566, 4.392, 2.714], [5.292, 6.527, 6.4], [3.799, 3.678, 4.077], [0.466, 5.669, 4.325], [3.615, 7.908, 6.529], [3.778, 5.829, 5.822], [8.769, 7.604, 0.389], [0.466, 6.694, 10.073]]}}, "run_times": ["melt and quenches on learned NEPs in LAMMPS, and an anneal on PET-MAD-S 1.6, 6 runs (151 atoms): 6,826 to 8,572 s each on 4 vCPUs (AMD EPYC, Intel Xeon).", "r²SCAN+rVV10 relaxation in VASP, 6 runs (151 atoms): 453 to 2,760 s each on 16 vCPUs (AMD EPYC, Intel Xeon).", "r²SCAN response to a field in VASP, with no result, 3 runs: 342 to 4,105 s each on 16 vCPUs (AMD EPYC).", "r²SCAN+rVV10 elastic constants in VASP, 6 runs (151 atoms): 935 to 4,622 s each on 16 vCPUs (AMD EPYC).", "HSE06 levels in VASP, 4 runs (151 atoms): 79 to 460 s each on 16 vCPUs (AMD EPYC, Intel Xeon).", "r²SCAN optical spectrum in VASP, 4 runs (151 atoms): 402 to 820 s each on 16 vCPUs (AMD EPYC, Intel Xeon).", "r²SCAN response to a field in VASP (151 atoms): 1,336 s on 16 vCPUs (AMD EPYC).", "r²SCAN response to a field in VASP (again, by damped steps, as the Born charges had missed their sum rule) (151 atoms): 2,852 s on 16 vCPUs (Intel Xeon).", "r²SCAN+rVV10 force constants in VASP (151 atoms): 908 s on 16 vCPUs (AMD EPYC)."]}